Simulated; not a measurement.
{"formula": "Au2Sb3", "space_group": "R-3m", "property": "Bader charges", "method": {"name": "r²SCAN+rVV10, with Bader's analysis of the density", "program": "our DFT code", "known_error": "In our tests on over 100 crystals, our DFT code's and VASP's mean charges of an element differed by 0.01 e in the median, and by about 0.3 e at most, in perchlorates, where our DFT code's match a calculation with all the electrons."}, "notes": ["Sites are numbered by element in the order of the structure's list, and are given only where an element's atoms differ by 0.05 e or more.", "A Bader charge is not an oxidation state: in a salt it's usually smaller, and in an alloy it also counts how the atoms share the space.", "Our own script averages the atoms' charges, and gives any maximum of the density on a bond between two like atoms of a non-metal or metalloid to those atoms.", "Electrons between the atoms, as in an electride, count as an atom's unless the density has a maximum there.", "The values leave out spin–orbit coupling."], "structure": {"cell": {"a": 4.105, "c": 49.197}, "sites": [["Au", "6c", 0, 0, 0.0512], ["Au", "6c", 0, 0, 0.1519], ["Sb", "6c", 0, 0, 0.2524], ["Sb", "6c", 0, 0, 0.3546], ["Sb", "6c", 0, 0, 0.4572]], "relaxed_in": "r²SCAN+rVV10", "starting_structure": "a calculated one, made by putting other elements into a structure from the Materials Project or the Crystallography Open Database and relaxing it with the learned potential PET-OMat"}, "values": {"mean_charges_e": {"Au": -0.54, "Sb": 0.36}, "charges_of_unlike_sites_e": {"Au1": -0.67, "Au2": -0.41, "Sb1": 0.34, "Sb2": 0.33, "Sb3": 0.42}, "mean_basin_volumes_Å3": {"Au": 22.8, "Sb": 24.7}}, "ground_state": {"method": "r²SCAN+rVV10", "program": "our DFT code", "energy_above_hull_meV_per_atom": 35, "magnetic_order": "none"}, "run_times": {"this_property": ["Our DFT code, r²SCAN+rVV10 single point with Bader charges (10 atoms, 361 k-points): 43 s on 4 vCPUs (Intel Xeon)."]}}